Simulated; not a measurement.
{"formula": "C8H8Br2", "space_group": "P2_1/c", "property": "refractive index and optical absorption", "method": {"name": "r²SCAN+rVV10 by independent particles, moved to HSE06's gap, without excitons, local fields, phonons or spin–orbit coupling", "program": "dft", "known_error": "In our tests on three crystals of molecules or rare-gas atoms the refractive index was 6 to 9% too high, partly because their relaxed cells are denser than the measured ones."}, "notes": ["The onsets rest on HSE06's gap, which is too narrow in such crystals, and leave out excitons, which lower a real edge and so take back much of that error, or reverse it. In our two tests, that gap lay 0.3 and 0.4 eV above the measured edge of absorption.", "Coordinates of k are in the reciprocal axes of the conventional cell.", "The remaining notes are on the crystal's structure and ground state.", "In a crystal of molecules, the gap in r²SCAN+rVV10 was typically 35 to 45% narrower than by G₀W₀ in our tests."], "structure": {"cell": {"a": 6.159, "b": 10.403, "c": 8.18, "beta": 130.09}, "sites": [["C", "4e", 0.0689, 0.0953, 0.1409], ["C", "4e", 0.2132, 0.5616, 0.518], ["C", "4e", 0.2907, 0.0355, 0.1647], ["C", "4e", 0.4049, 0.5724, 0.1666], ["H", "4e", 0.2671, 0.5085, 0.1693], ["H", "4e", 0.3778, 0.6117, 0.5307], ["H", "4e", 0.3414, 0.5692, 0.0074], ["H", "4e", 0.3678, 0.671, 0.1901], ["Br", "4e", 0.1494, 0.2303, 0.33]], "relaxed_in": "r²SCAN+rVV10", "starting_structure": "a measured one from the Crystallography Open Database"}, "values": {"refractive_index_at_long_wavelengths": 1.82, "electronic_permittivity": 3.32, "refractive_index_at_589_nm": 1.87, "refractive_index_at_589_nm_by_polarisation": {"at 17° from c": 1.81, "along b": 1.89, "at 57° from a": 1.91}, "birefringence_at_long_wavelengths": 0.083, "birefringence_at_589_nm": 0.095, "abbe_number": 24, "onset_of_direct_absorption_at_1_per_μm_eV": 4.63, "onset_above_band_gap_eV": 0.06, "onset_of_direct_absorption_at_10_per_μm_eV": 4.93, "direct_absorption_at_589_nm_per_μm": 0, "efficiency_of_an_ideal_solar_cell_0.5_μm_thick_by_direct_absorption_percent": 0.0}, "ground_state": {"method": "r²SCAN+rVV10", "program": "dft", "energy_above_hull_meV_per_atom": 111, "magnetic_order": "none"}, "notes_on_the_results": {"notes": ["Every transition is moved up by 0.74 eV, which makes the least direct gap 4.60 eV, as in HSE06. The band gap in HSE06 is 4.57 eV, and without phonons nothing is absorbed between the two.", "The transition across r²SCAN+rVV10's least direct gap, at the zone-boundary point k = (0.5, 0, 0), is weak: its Kane energy 2|p|²/m is 0.76 eV, as a mean over polarisations. The first transition at that point whose mean Kane energy is 1 eV or more lies 0.37 eV higher.", "Some polarisation reaches 1 per μm at 4.60 eV, and at 4.92 eV all of them do, a spread of 0.32 eV. The first polarisation lies along b and the last at 63° from c, 90° apart.", "Up to 12 eV, the mean ε₂, smoothed by 0.1 eV, has 5 peaks, of which the lowest in energy and the most prominent are 5.4 at 5.2 eV, 5.8 at 5.9 eV, 4.6 at 9.0 eV and 5.1 at 10.3 eV."]}, "run_times": {"this_property": ["HSE06 single point with band energies (36 atoms, 12 k-points, bands at 6 k-points): 15 s on 16 vCPUs (AMD EPYC).", "r²SCAN+rVV10 single point with independent-particle optics (36 atoms, 48 k-points, 24-point k-mesh for the optics, 147 bands, k·p interpolation between the k-points): 25 s on 16 vCPUs (AMD EPYC).", "r²SCAN+rVV10 single point with independent-particle optics (36 atoms, 48 k-points, 1 k-point for the optics, 57 empty bands): 15 s on 16 vCPUs (AMD EPYC).", "Together these used 15 vCPU-minutes."]}}